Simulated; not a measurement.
{"formula": "C10H13NO3", "space_group": "P-1", "property": "orbital make-up of the electronic states", "method": {"name": "r²SCAN+rVV10, with Löwdin's projections of the states", "program": "our DFT code", "known_error": "In our tests on 61 crystals, our DFT code and VASP agreed within 0.05 eV on a centre and 1 point on a share nine times in ten, but another choice of orbitals often changes a share by 10 to 60% of itself, and typically moves a centre by 0.1 eV, or by 0.3 for an early metal's d and 0.7 for a metal's p."}, "notes": ["Our DFT code projects the states on free atoms' orbitals, made orthogonal by Löwdin's method, and our own script averages over energy, so counts and shares are approximate.", "A shell's centre is the mean energy of the middle 80% of its filled states, over all its element's atoms, and its marks are the means around their 10% and 90% points. Its count includes its share of the bonds, so a formally empty shell has one too.", "Energies are from the valence-band top, and states are counted down to −12 eV. A shell may have gaps between its marks, so its centre is a mean and needn't be a level. Weight in a distant band can pull a mark far out, and the centre too.", "The shares of the highest filled and the lowest empty state are means over any states that are degenerate with them. Those within 0.3 eV can differ, since a flatter band nearby can outweigh that state.", "The rest of the states lies in shells that aren't named, such as most elements' outer s, or in no orbital, as between the atoms.", "The remaining notes are on the crystal's structure and ground state.", "In a crystal of molecules, the gap in r²SCAN+rVV10 was typically 35 to 45% narrower than by G₀W₀ in our tests."], "caution": "Some of these results are doubtful; see the notes after them.", "values": {"filled_shells": {"C 2p": {"electrons_per_atom": 2.8, "centre_eV": -5.01, "lower_mark_eV": -9.5, "upper_mark_eV": -1.4}, "H 1s": {"electrons_per_atom": 0.6, "centre_eV": -5.95, "lower_mark_eV": -9.5, "upper_mark_eV": -3.4}, "O 2p": {"electrons_per_atom": 4.9, "centre_eV": -3.57, "lower_mark_eV": -7.8, "upper_mark_eV": -1.1}, "N 2p": {"electrons_per_atom": 2.6, "centre_eV": -7.1, "lower_mark_eV": -11.2, "upper_mark_eV": -2.7}}, "shares_within_0.3_eV_of_the_valence_band_top_percent": {"C 2p": 53, "O 2p": 34, "N 2p": 9, "H 1s": 2, "the rest": 1}, "shares_within_0.3_eV_of_the_conduction_band_bottom_percent": {"C 2p": 73, "N 2p": 15, "O 2p": 6, "H 1s": 3, "the rest": 3}, "shares_of_the_highest_filled_state_percent": {"C 2p": 62, "O 2p": 27, "N 2p": 10, "H 1s": 1, "the rest": 1}, "shares_of_the_lowest_empty_state_percent": {"C 2p": 74, "N 2p": 14, "O 2p": 5, "H 1s": 3, "the rest": 4}}, "structure": {"cell": {"a": 6.517, "b": 8.689, "c": 8.918, "alpha": 107.02, "beta": 109.54, "gamma": 93.6}, "sites": [["C", "2i", 0.1199, 0.0282, 0.2033], ["C", "2i", 0.1549, 0.7634, 0.3552], ["C", "2i", 0.1708, 0.6417, 0.4263], ["C", "2i", 0.2092, 0.0599, 0.3889], ["C", "2i", 0.2215, 0.9299, 0.4569], ["C", "2i", 0.2551, 0.681, 0.6025], ["C", "2i", 0.2834, 0.2169, 0.5016], ["C", "2i", 0.305, 0.9655, 0.6347], ["C", "2i", 0.3222, 0.8415, 0.7068], ["C", "2i", 0.3639, 0.2487, 0.6753], ["H", "2i", 0.0491, 0.0413, 0.856], ["H", "2i", 0.0923, 0.7316, 0.219], ["H", "2i", 0.1177, 0.1433, 0.1776], ["H", "2i", 0.1153, 0.5154, 0.3441], ["H", "2i", 0.1213, 0.36, 0.0699], ["H", "2i", 0.2198, 0.9574, 0.1416], ["H", "2i", 0.2011, 0.543, 0.9813], ["H", "2i", 0.2914, 0.7151, 0.99], ["H", "2i", 0.2818, 0.32, 0.4567], ["H", "2i", 0.2666, 0.5856, 0.659], ["H", "2i", 0.319, 0.3036, 0.013], ["H", "2i", 0.3883, 0.8754, 0.8428], ["H", "2i", 0.4257, 0.3706, 0.7671], ["O", "2i", 0.1562, 0.6322, 0.9371], ["O", "2i", 0.2715, 0.3964, 0.0784], ["O", "2i", 0.4433, 0.1595, 0.9044], ["N", "2i", 0.3716, 0.1276, 0.7397]], "relaxed_in": "r²SCAN+rVV10", "starting_structure": "a measured one from the Crystallography Open Database"}, "ground_state": {"method": "r²SCAN+rVV10", "program": "our DFT code", "energy_above_hull_meV_per_atom": 186, "magnetic_order": "none"}, "notes_on_the_results": {"notes": ["What a shell has below the lowest energy that is counted, as in the 2s bands of N, O and F, is left out, so its count can be short. That limit may run through a band here, so the marks and centres of N 2p may depend on it.", "The remaining notes are on the crystal's structure and ground state.", "Its volume ends 6% smaller than in the measured structure from which it began. The calculation leaves out thermal and zero-point expansion."]}, "run_times": {"this_property": ["Our DFT code, r²SCAN+rVV10 single point with density of states (54 atoms, 48 k-points, 441-point k-mesh for the density of states): 2.1 min on 16 vCPUs (Intel Xeon)."]}}